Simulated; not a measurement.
{"formula": "RhSi3P2", "space_group": "P1", "property": "orbital make-up of the electronic states", "method": {"name": "r²SCAN, with Löwdin's projections of the states", "program": "our DFT code", "known_error": "In our tests on 61 crystals, our DFT code and VASP agreed within 0.05 eV on a centre and 1 point on a share nine times in ten, but another choice of orbitals often changes a share by 10 to 60% of itself, and typically moves a centre by 0.1 eV, or by 0.3 for an early metal's d and 0.7 for a metal's p."}, "notes": ["Our DFT code projects the states on free atoms' orbitals, made orthogonal by Löwdin's method, and our own script averages over energy, so counts and shares are approximate.", "A shell's centre is the mean energy of the middle 80% of its filled states, over all its element's atoms, and its marks are the means around their 10% and 90% points. Its count includes its share of the bonds, so a formally empty shell has one too.", "Energies are from the valence-band top, and states are counted down to −12 eV, or −17 for Si 3p and P 3p. A shell may have gaps between its marks, so its centre is a mean and needn't be a level. Weight in a distant band can pull a mark far out, and the centre too.", "The shares of the highest filled and the lowest empty state are means over any states that are degenerate with them. Those within 0.3 eV can differ, since a flatter band nearby can outweigh that state.", "The rest of the states lies in shells that aren't named, such as most elements' outer s, or in no orbital, as between the atoms. Most metals' empty p shells aren't projected on, so their neighbours' counts and shares take in part of that weight."], "structure": {"cell": {"a": 5.125, "b": 5.528, "c": 7.534, "alpha": 95.21, "beta": 93.19, "gamma": 109.65}, "sites": [["Rh", "1a", 0, 0, 0], ["Rh", "1a", 0.1243, 0.2476, 0.3936], ["Si", "1a", 0.1931, 0.7245, 0.8249], ["Si", "1a", 0.3357, 0.997, 0.2256], ["Si", "1a", 0.4802, 0.2779, 0.6365], ["Si", "1a", 0.6973, 0.6106, 0.083], ["Si", "1a", 0.778, 0.2464, 0.1697], ["Si", "1a", 0.8144, 0.8725, 0.4949], ["P", "1a", 0.3173, 0.3875, 0.8951], ["P", "1a", 0.4303, 0.6513, 0.3089], ["P", "1a", 0.6288, 0.9687, 0.7512], ["P", "1a", 0.9189, 0.523, 0.5692]], "relaxed_in": "r²SCAN", "starting_structure": "a calculated one from the Alexandria database"}, "values": {"filled_shells": {"Rh 4d": {"electrons_per_atom": 8.3, "centre_eV": -3.09, "lower_mark_eV": -5.4, "upper_mark_eV": -1.3}, "Si 3p": {"electrons_per_atom": 2.6, "centre_eV": -3.94, "lower_mark_eV": null, "upper_mark_eV": -0.9}, "P 3p": {"electrons_per_atom": 3.6, "centre_eV": -3.91, "lower_mark_eV": -8.1, "upper_mark_eV": -1.1}}, "shares_within_0.3_eV_of_the_valence_band_top_percent": {"Si 3p": 49, "P 3p": 28, "Rh 4d": 9, "the rest": 14}, "shares_within_0.3_eV_of_the_conduction_band_bottom_percent": {"Si 3p": 36, "Rh 4d": 25, "P 3p": 16, "the rest": 22}, "shares_of_the_highest_filled_state_percent": {"Si 3p": 52, "P 3p": 29, "Rh 4d": 6, "the rest": 13}, "shares_of_the_lowest_empty_state_percent": {"Si 3p": 33, "Rh 4d": 31, "P 3p": 14, "the rest": 22}}, "ground_state": {"method": "r²SCAN", "program": "our DFT code", "energy_above_hull_meV_per_atom": 75, "magnetic_order": "none"}, "notes_on_the_results": {"notes": ["Part of Si 3p lies far down, among the s bands, which pull its lower mark down to −10.2 eV, so that isn't given as a value.", "The remaining notes are on the crystal's structure and ground state.", "At its size, the gap in r²SCAN is typically 20 to 40% too narrow, by our tests, and can be under half the real one."]}, "run_times": {"this_property": ["Our DFT code, r²SCAN single point with density of states (12 atoms, 144 k-points, 1,056-point k-mesh for the density of states): 63 s on 16 vCPUs (AMD EPYC)."]}}